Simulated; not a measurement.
{"formula": "Ta4CoSi", "space_group": "I422", "property": "Bader charges", "method": {"name": "r²SCAN, with Bader's analysis of the density", "program": "our DFT code", "known_error": "In our tests on over 100 crystals, our DFT code's and VASP's mean charges of an element differed by 0.01 e in the median, and by about 0.3 e at most, in perchlorates, where our DFT code's match a calculation with all the electrons."}, "notes": ["A Bader charge is not an oxidation state: in a salt it's usually smaller, and in an alloy it also counts how the atoms share the space.", "Our own script averages the atoms' charges, and gives any maximum of the density on a bond between two like atoms of a non-metal or metalloid to those atoms.", "Electrons between the atoms, as in an electride, count as an atom's unless the density has a maximum there.", "The values leave out spin–orbit coupling."], "caution": "The crystal's structure or ground state is in some doubt; see the notes after the results.", "values": {"mean_charges_e": {"Ta": 0.68, "Co": -1.33, "Si": -1.38}, "mean_basin_volumes_Å3": {"Ta": 15.9, "Co": 14.4, "Si": 16.1}}, "structure": {"cell": {"a": 6.154, "c": 4.973}, "sites": [["Ta", "8j", 0.1605, 0.6605, 0.25], ["Co", "2a", 0, 0, 0], ["Si", "2b", 0, 0, 0.5]], "relaxed_in": "r²SCAN", "starting_structure": "a calculated one from the Open Quantum Materials Database"}, "ground_state": {"method": "r²SCAN", "program": "our DFT code", "energy_above_hull_meV_per_atom": 0, "magnetic_order": "antiferromagnetic"}, "notes_on_the_results": {"notes": ["The remaining notes are on the crystal's structure and ground state.", "DFT often gives a metal weak moments that the real one lacks, so this one's may not be real."]}, "run_times": {"this_property": ["Our DFT code, r²SCAN single point with Bader charges (12 atoms, 500 k-points, spin-polarised): 68 s on 16 vCPUs (AMD EPYC)."]}}